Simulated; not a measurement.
{"formula": "Cs2NiP2", "space_group": "Cmcm", "property": "refractive index and optical absorption", "method": {"name": "r²SCAN+rVV10 by independent particles, moved to HSE06's gap, without excitons, local fields, phonons or spin–orbit coupling", "program": "dft"}, "notes": ["The onsets share the error of HSE06's gap. In our tests on eight compounds of Cr, Fe, Co or Ni without moments, HSE06's gap was always wider than the measured one, by 0.5 to 2.3 eV, about as much as it lay above plain r²SCAN's."], "caution": "Some of these results are doubtful; see the notes after them.", "structure": {"cell": {"a": 6.905, "b": 14.37, "c": 5.87}, "sites": [["Cs", "4c", 0, 0.2131, 0.25], ["Cs", "4c", 0, 0.5914, 0.25], ["Ni", "4a", 0, 0, 0], ["P", "8g", 0.1573, 0.9105, 0.25]], "relaxed_in": "r²SCAN+rVV10", "starting_structure": "a calculated one, made by putting other elements into a structure from the Materials Project or the Crystallography Open Database and relaxing it with the learned potential PET-OMat"}, "values": {"refractive_index_at_long_wavelengths": 2.57, "electronic_permittivity": 6.6, "refractive_index_at_589_nm": 3.13, "refractive_index_at_589_nm_by_polarisation": {"along a": 2.81, "along b": 2.93, "along c": 3.59}, "birefringence_at_long_wavelengths": 0.341, "birefringence_at_589_nm": 0.777, "abbe_number": null, "onset_of_direct_absorption_at_1_per_μm_eV": 2.02, "onset_above_band_gap_eV": 0.44, "onset_of_direct_absorption_at_10_per_μm_eV": 2.39, "direct_absorption_at_589_nm_per_μm": 1.6, "efficiency_of_an_ideal_solar_cell_0.5_μm_thick_by_direct_absorption_percent": 16.1}, "ground_state": {"method": "r²SCAN+rVV10", "program": "dft", "energy_above_hull_meV_per_atom": 0, "magnetic_order": "none"}, "notes_on_the_results": {"notes": ["The shift to HSE06's gap, of 1.13 eV, is probably set by d or f levels. It would then be false for the other transitions, and this spectrum far from the real one.", "Every transition is moved up by 1.13 eV, which makes the least direct gap 1.94 eV, as in HSE06. The band gap in HSE06 is 1.59 eV, and without phonons nothing is absorbed between the two.", "The transition across r²SCAN+rVV10's least direct gap, at Γ, is forbidden or nearly so: its Kane energy 2|p|²/m is under 0.01 eV. The first transition at that point whose mean Kane energy is 1 eV or more lies 1.73 eV higher.", "Some polarisation reaches 1 per μm at 1.99 eV, and at 2.22 eV all of them do, a spread of 0.23 eV. By axis, it is first reached at 2.03 eV along a, 2.22 eV along b and 1.99 eV along c.", "Up to 9 eV, the mean ε₂, smoothed by 0.1 eV, has peaks of 8.3 at 2.8 eV, 6.3 at 4.0 eV, 5.3 at 5.1 eV and 4.6 at 7.5 eV.", "Light of 589 nm lies above the direct gap, so the index there is the real part of a complex one, which we haven't tested and which can change fast with the wavelength. The mean index rises by 0.5924 from 656 to 486 nm, for an Abbe number of 3.6, which doesn't count, since the crystal absorbs at or near those wavelengths.", "Sunlight (AM1.5G) offers 26.0 mA/cm² above the band gap of 1.59 eV, of which a film 500 nm thick on a mirror, with no reflection at its front, absorbs 13.7 by direct transitions. With only the radiative loss of a perfect absorber with that gap, a film's efficiency would be 16.1%. With so indirect a gap a real film also absorbs with a phonon's help, as silicon does, and could be far more efficient. That is as uncertain as the absorption near the edge.", "The shift exceeds the gap that it corrects, so the strength of the absorption near the edge is uncertain.", "The remaining notes are on the crystal's structure and ground state.", "At its size, the gap in r²SCAN+rVV10 is typically 20 to 40% too narrow, by our tests, and can be under half the real one."], "on_the_method": {"known_error": "In our test on pyrite, in which so large a shift was set by d levels, this method put the edge of absorption over 1 eV too high."}}, "run_times": {"this_property": ["HSE06 single point with band energies (10 atoms, 48 k-points, bands at 5 k-points): 30 s on 16 vCPUs (Intel Xeon).", "r²SCAN+rVV10 single point with independent-particle optics (10 atoms, 120 k-points, 60-point k-mesh for the optics, 108 bands, k·p interpolation between the k-points): 90 s on 4 vCPUs (Intel Xeon).", "r²SCAN+rVV10 single point with independent-particle optics (10 atoms, 120 k-points, 1 k-point for the optics, 27 empty bands): 48 s on 4 vCPUs (Intel Xeon).", "Together these used 17 vCPU-minutes."]}}